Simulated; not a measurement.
{"formula": "K5HCl4", "space_group": "Immm", "property": "band gap", "method": {"name": "HSE06, without phonons or spin–orbit coupling, but for the values that name the coupling", "program": "dft"}, "notes": ["Coordinates of k are in the reciprocal axes of the conventional cell."], "values": {"band_gap_eV": 4.82, "gap_type": "indirect", "valence_top_at": "zone-boundary point k = (0.5, 0.5, 0)", "conduction_bottom_at": "zone-boundary point k = (0, 0, 1)", "least_direct_gap_eV": 5.29, "least_direct_gap_at": "zone-boundary point k = (0, 0, 1)", "band_gap_with_spin_orbit_eV": 4.82}, "structure": {"cell": {"a": 4.328, "b": 6.181, "c": 21.748}, "sites": [["K", "2a", 0, 0, 0], ["K", "4i", 0, 0, 0.202], ["K", "4i", 0, 0, 0.4089], ["H", "2d", 0.5, 0, 0.5], ["Cl", "4j", 0.5, 0, 0.0997], ["Cl", "4j", 0.5, 0, 0.3045]], "relaxed_in": "r²SCAN+rVV10", "starting_structure": "a calculated one from the Alexandria database"}, "ground_state": {"method": "r²SCAN+rVV10", "program": "dft", "energy_above_hull_meV_per_atom": 11, "band_gap_eV": 4.19, "magnetic_order": "none"}, "notes_on_the_results": {"notes": ["Spin–orbit coupling doesn't change the gap in r²SCAN on this structure, and so is taken not to change HSE06's."], "on_the_method": {"known_error": "In our tests on ten ionic halides to which it gave 4 to 6 eV, HSE06 was 1.1 to 2.6 eV narrower than the measured band gap."}}, "run_times": {"this_property": ["HSE06 single point with band energies (10 atoms, 25 k-points, bands at 6 k-points): 15 s on 16 vCPUs (Intel Xeon).", "r²SCAN single point, 2 runs (10 atoms): 11 s (36 k-points) and 14 s (200 k-points) on 4 vCPUs (Intel Xeon).", "r²SCAN single point with band energies, 3 runs (10 atoms, 36 k-points): from 8 s (bands at 15 k-points) to 15 s (bands at 63 k-points) on 4 vCPUs (Intel Xeon), summing to 37 s.", "r²SCAN+SOC single point with band energies (10 atoms, 36 k-points, with a search for the band edges over many further k-points): 11 s on 16 vCPUs (Intel Xeon).", "Together these used 11 vCPU-minutes.", "Of these, the runs added for a study of the band edges with spin–orbit coupling (methods run: r²SCAN, r²SCAN+SOC) used 7.1 vCPU-minutes.", "A calculation may also rest on runs that weren't added for it."]}}